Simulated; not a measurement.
{"formula": "Al2Si2O7", "space_group": "C2/m", "property": "point defect", "of": {"defect": "interstitial H"}, "method": {"name": "DD-RSH-CAM supercell at one k-point, with the atoms held where r²SCAN left them after a search in PBEsol, and corrected for its size", "program": "VASP 6.6.1, with our DFT code for the band gap and the permittivities, and pydefect 0.10.1 for the correction", "known_error": "Hydrogen's levels were 0.13 eV from measured ones on average in eight semiconductors, though in wide gaps it came out deep where a shallow state is also seen."}, "notes": ["Charges from +1 to −1 were calculated, in a supercell of 88 atoms whose images lie 9.7 Å apart. There, at one mean-value k-point, away from Γ, VASP relaxed eleven defect structures with PBEsol, and then, with r²SCAN, the best at each charge that the defect held. A relaxation stops, often at its first step in the second functional, once it is predicted to gain under 4 meV more in the first or 8 meV in the second, and that gain is counted. One that runs out of steps may have up to 50 meV left. The size correction (after Kumagai and Oba) uses a static permittivity of 7.7 to 18.7 by axis.", "VASP then ran DD-RSH-CAM on four of the defect's structures and on the perfect cell, with the atoms held. Those are the states that were stable in r²SCAN or might become so, and the hybrid hasn't tested any other charge. The valence-band top is the perfect cell's highest level, moved by r²SCAN's step from its k-point to the true top, and the gap of 9.5 eV is DD-RSH-CAM's by our DFT code. DD-RSH-CAM's share of exact exchange falls from 100% at short range to 35% at long range, which is the inverse of the crystal's electronic permittivity, and is half way between at 0.3 Å.", "Only its likeliest places were calculated, so a lower one may have been missed. Only the nearest neighbours are listed, so longer bonds may be left out.", "In our tests on nine oxides of Zn, Cd or main-group metals, DD-RSH-CAM's gap was always wider than the measured one, by 0.7 eV on average. So this gap may be too wide, and levels may lie nearer one edge or both than is given.", "The remaining notes are on the crystal's structure and ground state.", "The gap in r²SCAN is typically 20 to 30% too narrow, by our tests."], "caution": "Some of these results are doubtful; see the notes after them.", "values": {"host_band_gap_eV": 9.52, "stable_charges": [1, -1], "transition_levels": [{"charges": "+1/-1", "above_valence_band_eV": 6.65, "below_conduction_band_eV": 2.87}]}, "structure": {"cell": {"a": 6.014, "b": 7.963, "c": 4.63, "beta": 104.07}, "sites": [["Al", "4g", 0, 0.3137, 0], ["Si", "4i", 0.233, 0, 0.4004], ["O", "2c", 0, 0, 0.5], ["O", "4i", 0.413, 0, 0.7333], ["O", "8j", 0.2307, 0.1702, 0.2038]], "relaxed_in": "r²SCAN", "starting_structure": "a calculated one from the Open Quantum Materials Database"}, "ground_state": {"method": "r²SCAN", "program": "our DFT code", "energy_above_hull_meV_per_atom": 81, "magnetic_order": "none"}, "notes_on_the_results": {"notes": ["The perfect crystal gains by a distortion that a defect or a carrier set off in another calculation, so it is probably unstable at 0 K, and these numbers are for the undistorted form.", "As the Fermi level rises through the gap, the defect's charge goes from +1 to −1. (+1/−1) lies 6.65 eV above the valence-band top and 2.87 eV below the conduction-band bottom. It takes more than one electron at once (negative U), and there the charge 0 lies 1.42 eV higher.", "Counting from the valence-band top, the study from r²SCAN's energies, in HSE06's gap of 7.3 eV, has (+1/−1) at 4.92 eV. That puts (+1/−1) 2.37 eV below HSE06's conduction-band bottom.", "At a charge of +1, it has 1 O at 1.08 Å, and 3 O atoms have moved 0.6 to 0.8 Å off their sites. At a charge of −1, it has 1 Si at 1.47 Å, and one O atom has moved 1.1 Å away from it.", "The remaining notes are on the crystal's structure and ground state.", "Another structure of this formula, one from the Materials Project in space group C2/c, lies 73 meV per atom below the crystal."]}, "run_times": {"this_property": ["Our DFT code, r²SCAN DFPT permittivity and Born charges with their ground state (11 atoms, 80 k-points, further k-points of its own for the field's response): 8 s on 16 vCPUs (Intel Xeon).", "Our DFT code, RPA@r²SCAN dielectric matrix at one q-point with its ground state (11 atoms, 5 k-points, 965 empty bands, 150 eV screening cutoff): 6 s on 16 vCPUs (AMD EPYC).", "Our DFT code, DD-RSH-CAM single point (11 atoms, 48 k-points): 20 s on 16 vCPUs (Intel Xeon).", "Our DFT code, DD-RSH-CAM's screened stand-in single point with band energies (11 atoms, 48 k-points, bands at 1 k-point): 12 s on 16 vCPUs (AMD EPYC).", "Our DFT code, r²SCAN single point (11 atoms, 80 k-points): 5 s on 4 vCPUs (AMD EPYC).", "Our DFT code, HSE06 single point with band energies (11 atoms, 48 k-points, bands at 1 k-point): 17 s on 16 vCPUs (AMD EPYC).", "Our DFT code, r²SCAN single point with band energies (11 atoms, 192 k-points, bands at 4 k-points): 8 s on 4 vCPUs (AMD EPYC).", "Our DFT code, r²SCAN DFPT Γ-point phonons, permittivity and Born charges with their ground state (11 atoms, 80 k-points, further k-points of its own for the field's response): 12 s on 16 vCPUs (AMD EPYC).", "pydefect, finite-size charge corrections, 20 runs: 2 to 4 s each on 4 vCPUs, summing to 53 s.", "Its runs, timed or not, include those on the perfect crystal, and the semilocal search for the defect's structures."]}}